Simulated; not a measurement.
{"formula": "CuInTe2", "space_group": "I-42d", "property": "sound speeds, the Debye temperature, and rough estimates of the thermal conductivity", "method": {"name": "Christoffel's equation for sound, starting from the crystal as relaxed in LDA", "program": "dft", "run_in": "LDA", "by_quantity": ["Debye temperature, longitudinal speed of sound, transverse speed of sound: LDA, from the elastic constants"], "in_general": "The elastic constants, from strained cells in the ground state's own method, give the speeds and the Debye temperature. Cahill's model gives the conductivity of a glass, and Slack's formula a rough one for the crystal, with no scattering calculated and the anharmonicity guessed from Poisson's ratio. In our test on 51 measured crystals, with r²SCAN's elastic constants, Slack's was typically off by a factor of 2.6, either way. The ground state's own program gives the stresses. Our own scripts fit the elastic constants to them, and apply the published formulas."}, "structure": {"cell": {"a": 6.114, "c": 12.246}, "sites": [["Cu", "4a", 0, 0, 0], ["In", "4b", 0, 0, 0.5], ["Te", "8d", 0.2121, 0.25, 0.125]], "relaxed_in": "LDA", "starting_structure": "a measured one from the Crystallography Open Database"}, "values": {"longitudinal_sound_speed_of_a_polycrystal_in_km/s": 3.7, "shear_sound_speed_of_a_polycrystal_in_km/s": 1.89, "Debye_mean_of_the_sound_speeds_in_km/s": 2.1, "highest_sound_speed_in_any_direction_in_km/s": 3.94, "lowest_sound_speed_in_any_direction_in_km/s": 1.48, "acoustic_impedance_of_a_polycrystal_in_MRayl": 23.3, "Debye_temperature_from_the_elastic_constants_in_K": 204, "least_lattice_thermal_conductivity_at_300_K_by_Cahill's_model_in_W/(m_K)": 0.43, "lattice_thermal_conductivity_at_300_K_by_Slack's_formula_in_W/(m_K)": null}, "notes_on_the_results": {"notes": ["Sound, from the elastic constants by the DFT code's LDA: in a polycrystal 3.70 km/s lengthwise and 1.89 in shear, from a bulk modulus of 56.1 GPa, a shear modulus of 22.5 GPa and a density of 6.29 g/cm³. Its acoustic impedance is 23.3 MRayl.", "The three waves' speeds in km/s are 3.45, 2.24 and 2.22 along a; 3.43, 2.22 and 2.22 along c. Over all directions they range from 1.48 to 3.94.", "Debye temperature: 204 K, from a mean speed of 2.10 km/s, which is over the single crystal's directions and weights the slowest waves most.", "Cahill's model gives 0.43 W/(m K) at 300 K for the conductivity that its lattice would have as a glass, which is roughly the least that it could have.", "In LDA it is a metal, whose electrons carry and scatter heat, so Slack's estimate is left out."]}, "run_times": {"this_calculation": ["LDA relaxation in a fixed cell for the elastic constants, 4 runs (8 atoms, 11×11×11 k-mesh): from 1.9 min (6 steps) to 3.2 min (5 steps) on 16 vCPUs (Intel Xeon), summing to 10 min."]}}